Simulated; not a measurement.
{"formula": "Nb2V3Mo2", "space_group": "R-3m", "property": "magnetic moments under pressure", "method": {"name": "r²SCAN, from cells of slightly less and more volume with the shape and atoms relaxed, at 0 K", "program": "dft", "known_error": "In our tests of r²SCAN on three strongly magnetic metals, the net moment's fall with pressure was within 12% of the measured one in two of them, but three times too small in YFe₂, and in 29 crystals whose d ln m/d ln V was 1 or more, another meta-GGA found no magnetic order in half, and typically differed by a factor of two in the rest."}, "caution": "The crystal's structure or ground state is in some doubt; see the notes after the results.", "values": {"log_moment_slope_with_log_volume": 7.09, "hydrostatic_bulk_modulus_GPa": 186}, "structure": {"cell": {"a": 4.435, "c": 18.959}, "sites": [["Nb", "6c", 0, 0, 0.4267], ["V", "3a", 0, 0, 0], ["V", "6c", 0, 0, 0.146], ["Mo", "6c", 0, 0, 0.2838]], "relaxed_in": "r²SCAN", "starting_structure": "a calculated one from the Alexandria database"}, "ground_state": {"method": "r²SCAN", "program": "dft", "energy_above_hull_meV_per_atom": 67, "magnetic_order": "antiferromagnetic", "kind_of_order_is_decided_in_this_method": false}, "notes_on_the_results": {"notes": ["With 2% less and more volume (steps of 0.02 in ln V), and the shape and atoms relaxed, in the same magnetic order, the pressure changes by +3.87 and −3.56 GPa, which is a bulk modulus of 186 GPa. Each 1% of volume changes a by 0.32% and c by 0.36%.", "The integral of the spin density's size, which is 0.43 μB per atom, changes by −14.42% when squeezed and by +13.93% when stretched, so d ln m/d ln V is 7.09.", "The remaining notes are on the crystal's structure and ground state.", "The magnetic order is undecided, since the lowest states are too close to rank with confidence. DFT often gives a metal weak moments that the real one lacks, so this one's may not be real.", "In its magnetic order, a distortion strains the crystal by up to 1.3%, which is averaged out in the structure that is given."]}, "run_times": {"this_property": ["r²SCAN relaxation in a fixed cell, 7 runs (14 atoms, 420 k-points, spin-polarised): from 35 s to 95 s (both of those: 3 steps) on 16 vCPUs, summing to 7.0 min."]}}